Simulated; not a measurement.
{"formula": "InI", "space_group": "Cmcm", "property": "relaxed structure and ground state", "method": {"name": "PBE", "program": "dft", "in_general": "The crystal is relaxed with density functional theory in a plane-wave PAW code, using PBE, a GGA functional, with spin. DFT starts from a learned potential's guess (PET-MAD or PET-OMat) where that lies near the starting structure, and from the starting structure too where the guess goes far. A few collinear magnetic orders are tried wherever a moment survives, and the relaxation keeps the starting symmetry unless such an order lowers it. All this is at 0 K, for perfectly ordered crystals, without zero-point energy, spin–orbit coupling, a Hubbard U or long-range dispersion forces.", "caveats": ["Spin–orbit coupling, which is left out, may narrow this gap. In our tests on 207 iodides, pooled over methods from PBE and r²SCAN to hybrids and G₀W₀, it took 0.2 eV off the gap in the median, and up to 0.5."]}, "values": {"volume_Å3_per_atom": 39.17, "density_g_per_cm3": 5.12, "formation_energy_eV_per_atom": -0.485, "band_gap_eV": 1.38, "least_direct_gap_eV": 1.38, "magnetic_order": "none"}, "structure": {"cell": {"a": 4.872, "b": 13.048, "c": 4.93}, "sites": [["In", "4c", 0, 0.1059, 0.25], ["I", "4c", 0, 0.3563, 0.25]], "relaxed_in": "PBE", "starting_structure": "a measured one from the Crystallography Open Database", "before_relaxation": {"space_group": "Cmcm", "cell": {"a": 4.763, "b": 12.781, "c": 4.909}, "sites": [["In", "4c", 0, 0.1014, 0.25], ["I", "4c", 0, 0.3557, 0.25]]}}, "measured": ["Measured at an unlisted temperature: a = 4.763 Å, b = 12.781 Å and c = 4.909 Å (Meyer and Staffel, Zeitschrift für anorganische und allgemeine Chemie 574, 114, 1989; COD 1541230). The relaxed volume is 4.9% larger. In the measured cell, the relaxed fractional coordinates put every atom within 0.06 Å of its measured place."], "notes_on_the_results": {"notes": ["Relaxed InI: space group Cmcm, 4 atoms in the primitive cell, 39.17 Å³ per atom, 5.12 g/cm³", "Neighbours: In has 5 I (1 at 3.27 and 4 at 3.50 Å) and 2 In at 3.70 Å [2 more I at 4.07 Å]. I has 5 In (1 at 3.27 and 4 at 3.50 Å).", "Formation energy: −0.485 eV per atom, from tetragonal In (space group I4/mmm) and solid I₂ (space group Cmce).", "Magnetism: no moments survive from a start with parallel spins.", "Band gap (PBE): 1.38 eV, direct, at a point near k = (0, 1, 0.35). Spin–orbit coupling, which is left out, may narrow this gap. In our tests on 207 iodides, pooled over methods from PBE and r²SCAN to hybrids and G₀W₀, it took 0.2 eV off the gap in the median, and up to 0.5. Here k is in the reciprocal axes of the conventional cell."]}, "run_times": {"this_calculation": ["PBE single point (4 atoms, 75 k-points, spin-polarised): 5 s on 4 vCPUs (Intel Xeon).", "PBE relaxation, 2 runs (4 atoms): 17 s (75 k-points, 11 steps) and 21 s (270 k-points, 5 steps) on 4 vCPUs (Intel Xeon).", "PBE single point with band energies, 3 runs (4 atoms, 75 k-points): from 2 s (bands at 8 k-points) to 5 s (bands at 97 k-points) on 4 vCPUs (Intel Xeon), summing to 10 s.", "Together these used 3.5 vCPU-minutes."]}}